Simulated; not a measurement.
{"step": "Cu(C2H5)* + H* → Cu* + C2H6*", "face": "θ-CuAl₂(001)", "about": "Part of a network of reactions for the thermal atomic layer deposition of CuAl2 on itself. The slab was cut from the crystal at rev-vdW-DF2's lattice (a = 6.044, c = 4.870 Å), and is 7.1 Å thick, with its lowest 55% of atoms held and Al outermost. In rev-vdW-DF2 it had the lowest surface energy of 29 endings of 9 low-index faces that aren't polar, each in its smallest cell, at chemical potentials midway between those of the film's equilibria with its two neighbouring solids. In rev-vdW-DF2's tests of this slab with Cl, CO and an adatom, a finer k-mesh than the energies' moved an energy of adsorption by up to 0.07 eV (5.8%), a wider cell (where the site was the same) by 0.02 eV (1.8%), and more held layers by 0.10 eV (8.0%), where the percentages are of those energies' mean size. The film is taken to be this form of the crystal, though it may grow in another, or be amorphous.", "method": "Plane-wave PAW DFT in our DFT code. rev-vdW-DF2 made the structures and vibrations, from starts that learned potentials proposed, and r²SCAN+rVV10, optB88-vdW and RPBE are single points on those structures. optB88-vdW is close kin to rev-vdW-DF2, so their agreement shows little, and RPBE has no dispersion, so it binds large fragments too weakly. A star marks what is adsorbed. Each fragment is alone in its cell on a clean face, where a film that grows is crowded and rough. Energies are electronic, with no zero-point energy unless they say so. The slab is Al64Cu24, with its lowest 48 atoms held, in a cell of 1.46 nm² by 25 Å, with a dipole correction. Its k-mesh is 3×3 for structures and 3×3 for energies, which are extrapolated from a Gaussian smearing of 0.2 eV. Each energy had a search for lower electronic states. rev-vdW-DF2's also tested for a magnet, and the other methods have spin only where it found one. Wavenumbers are with the slab held still, so by the reduced mass the stretch of a bond to one of its atoms is too low, by up to about half where that atom is much the lighter. Reactants and products are each at their lowest found, and apart, from runs that aren't among those timed here. Atoms count as bonded within 1.22 times the sum of their covalent radii plus 0.1 Å, and hollows of different stacking aren't told apart.", "search": "The learned potential PET-MAD began 18 scans and 40 guesses with the bonds half made, and refined the lowest, which it also tried at 24 other places. Another learned potential climbed from 32 copies of the lowest tops. DFT tried 4 of the lowest paths, and a lower one may exist. Moves between sites and conformers are taken to be faster than the step. One calculator jumped between all these structures, which is the likely cause of any warning on its trajectory's energy.", "known_errors": ["Against 15 barriers of small molecules on Ru, Rh, Ir and NiAl, derived from measurements (three are those of functionals that match molecular beams, one of them RPBE), the mean absolute error was 0.41 eV (46% of the mean size) in rev-vdW-DF2, 0.50 (55%) in r²SCAN+rVV10, 0.35 (39%) in optB88-vdW and 0.16 (18%) in RPBE. On average rev-vdW-DF2 put the 7 from the gas 0.56 eV (77%) too low, the 5 splittings on the surface 0.29 eV (31%) too low and the 3 recombinations 0.28 eV (22%) too high. In rev-vdW-DF2, 29 differences between them of over 0.2 eV (0.87 on average) were 58% off, and 86% had the right sign. So rev-vdW-DF2 missed our pass mark (0.2 eV and 25%, with differences under 50% off and 85% right in sign). RPBE met it. Trends between faces are barely tested. No measured case had a halogen, a precursor or a large ligand, or was on Mo or a silicide.", "In all 26 whole reactions that were checked against tabulated enthalpies (of metal halides, carbonyls and RuO₄), all four methods put the way from the gaseous precursor to the film too far uphill, by a mean 1.6 to 1.9 eV a molecule (47% to 57% of the mean size). Their spread doesn't show this error, and how it's shared among the steps is unknown.", "A random 162 steps were searched again on PET-MAD alone, about three times as hard and from another seed. In rev-vdW-DF2 its top was over 0.1 eV lower (about 14% of a typical barrier) in 24, and that much higher in 11. Only 10 of the lower ones were converged saddles that lead to the products, and those were at most 0.5 eV lower.", "As a test of the program alone, VASP made r²SCAN+rVV10 single points on the same structures for 1099 steps of smaller fragments without spin. Its barriers differed from our DFT code's by a mean 0.004 eV (0.6% of their mean size), and by at most 0.03."], "outcome": "The top is a saddle that was converged on DFT's forces, with a negative curvature along its mode. DFT relaxations from its two sides gave the structures before and after it. Those could stop at 0.05 eV/Å, so either may be a shelf and no true minimum.", "top_above_the_reactants_eV": {"rev-vdW-DF2": 0.64, "r²SCAN+rVV10": 0.53, "optB88-vdW": 0.75, "RPBE": 0.7, "range": "0.22 eV, 34% of their mean size (0.22 eV without RPBE)"}, "reaction_energy_eV": {"rev-vdW-DF2": -0.4, "r²SCAN+rVV10": -0.56, "optB88-vdW": -0.4, "RPBE": -0.43, "range": "0.16 eV, 36% of their mean size (0.16 eV without RPBE)", "signs": "agree"}, "rates": {"about": "By transition-state theory, at kT/h over the highest in free energy of the top and the two sides, with no tunnelling, diffusion or count of equivalent paths. Where two fragments meet, a constant is per site, and is to be multiplied by both coverages. The adsorbate's atoms vibrate harmonically on a rigid slab, with imaginary modes and those under 50 cm⁻¹ raised to that, which understates the entropy of what is loosely bound.", "°C": [200, 300, 400], "forward": {"rev-vdW-DF2_zero_point_change_to_the_top_eV": 0.0, "rev-vdW-DF2_prefactor_over_the_top_at_300_°C_per_s": "3.3e+12", "log10_rate_constant_per_s": {"rev-vdW-DF2": [5.7, 6.9, 7.7], "r²SCAN+rVV10": [6.8, 7.8, 8.6], "optB88-vdW": [4.5, 5.9, 6.9], "RPBE": [5.1, 6.4, 7.3], "range": [2.3, 1.9, 1.7], "range_without_RPBE": [2.3, 1.9, 1.7]}}, "backward": {"rev-vdW-DF2_zero_point_change_to_the_top_eV": -0.14, "rev-vdW-DF2_prefactor_over_the_top_at_300_°C_per_s": "2.1e+11", "log10_rate_constant_per_s": {"rev-vdW-DF2": [1.8, 3.4, 4.6], "r²SCAN+rVV10": [1.2, 3.0, 4.3], "optB88-vdW": [0.6, 2.5, 3.8], "RPBE": [0.8, 2.7, 4.0], "range": [1.2, 0.9, 0.8], "range_without_RPBE": [1.2, 0.9, 0.8]}}}, "in_rev-vdW-DF2": {"apart": {"Cu(C2H5)*": "Cu to 4 Al and 1 Cu", "H*": "H to 1 Al", "Cu*": "Cu to 4 Al and 2 Cu", "C2H6*": "no bond to the slab"}, "along_the_path": {"before": {"eV_against_the_top_on_the_structures_mesh": -0.87, "parting_Cu1–C2_Å": 2.09, "forming_C2–H9_Å": 3.3, "bonded": "Cu to 4 Al and 1 Cu; C to 1 Al; H to 1 Al"}, "top": {"eV_against_the_top_on_the_structures_mesh": 0.0, "parting_Cu1–C2_Å": 2.09, "forming_C2–H9_Å": 1.69, "bonded": "Cu to 4 Al and 1 Cu"}, "after": {"eV_against_the_top_on_the_structures_mesh": -0.93, "parting_Cu1–C2_Å": 2.73, "forming_C2–H9_Å": 1.12, "bonded": "Cu to 4 Al and 1 Cu"}}, "at_the_top": {"bonds_to_the_slab_Å": {"Cu1–Cu(s)": [2.37], "Cu1–Al(s)": [2.5, 2.54, 2.58, 2.6]}, "own_bonds_Å": {"Cu1–C2": 2.09, "C2–H3": 1.1, "C2–H4": 1.1, "C2–C5": 1.52, "C5–H6": 1.1, "C5–H7": 1.1, "C5–H8": 1.1, "Cu1–H9": 1.55}, "bader_charge_e": -0.9, "bader_charges_e": {"Cu1": -0.56, "C2": -0.16, "H3": 0.03, "H4": 0.01, "C5": 0.04, "H6": -0.0, "H7": -0.01, "H8": -0.01, "H9": -0.23}, "work_function_eV": {"clean": 4.06, "with_it": 3.92}, "d_band_centre_of_the_bonded_atoms_when_clean_eV": -3.8, "largest_move_of_a_slab_atom_Å": 0.23, "wavenumbers_cm-1": "1043i 18 45 101 111 133 151 215 231 391 540 678 876 953 1019 1120 1201 1359 1412 1434 1442 1710 2915 2960 2974 2994 3017", "structure_Å": "Cu1 0.00 0.00 1.28; C2 0.05 -0.34 3.34; H3 -0.01 0.74 3.54; H4 0.98 -0.70 3.79; C5 -1.17 -1.11 3.82; H6 -1.20 -1.14 4.92; H7 -2.10 -0.66 3.46; H8 -1.15 -2.16 3.47; H9 0.65 -1.19 2.02; Cu(s) 0.01 -0.01 -1.09; Al(s) -2.10 -0.91 0.06; Al(s) -1.00 2.02 0.19; Al(s) 1.00 -2.05 0.17; Al(s) 2.05 1.02 0.10"}}, "doubts": ["Some of these results are doubtful; see the notes after them."], "notes_on_the_results": {"doubts": ["Cu* moves distant atoms of the slab by up to 0.63 Å, so its energy may include a change of the face itself.", "The minimum just before the top, with the reactants side by side, lies 0.24 eV below them apart, so the barrier from there is that much higher."]}, "run_times": ["a search for a fragment's poses with the learned potential PET-MAD (96 atoms): 891 s on 16 vCPUs (AMD EPYC).", "a search for a step's saddles with the learned potential PET-MAD (97 atoms): 2,536 s on 16 vCPUs (AMD EPYC).", "rev-vdW-DF2 search for a saddle and its ends in our DFT code, with the learned potential PET-MAD choosing the steps, 2 runs (97 atoms): 1,698 to 1,779 s each on 16 vCPUs (AMD EPYC).", "rev-vdW-DF2 relaxation of a slab in our DFT code (88 atoms): 45 s on 16 vCPUs (AMD EPYC).", "rev-vdW-DF2 single point on a slab in our DFT code, with a search for lower electronic states, 3 runs (88 to 97 atoms): 29 to 442 s each on 16 vCPUs (AMD EPYC).", "r²SCAN+rVV10 single point on a slab in our DFT code, with a search for lower electronic states, 2 runs (88 to 97 atoms): 112 to 177 s each on 16 vCPUs (AMD EPYC).", "optB88-vdW single point on a slab in our DFT code, with a search for lower electronic states, 2 runs (88 to 97 atoms): 32 to 89 s each on 16 vCPUs (AMD EPYC).", "RPBE single point on a slab in our DFT code, with a search for lower electronic states, 2 runs (88 to 97 atoms): 34 to 64 s each on 16 vCPUs (AMD EPYC).", "searches for saddles and their ends with a learned potential, and not DFT (97 atoms): 13 s on one shared H100.", "rev-vdW-DF2 force constants of an adsorbate by finite differences in our DFT code, 2 runs (97 atoms): 931 to 1,061 s each on 16 vCPUs (AMD EPYC)."]}